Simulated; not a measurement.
{"formula": "Sn", "space_group": "I4_1/amd", "property": "Bader charges", "method": {"name": "r²SCAN, with Bader's analysis of the density", "program": "our DFT code", "known_error": "In our tests on over 100 crystals, our DFT code's and VASP's mean charges of an element differed by 0.01 e in the median, and by about 0.3 e at most, in perchlorates, where our DFT code's match a calculation with all the electrons."}, "notes": ["A Bader charge is not an oxidation state: in a salt it's usually smaller, and in an alloy it also counts how the atoms share the space.", "Our own script averages the atoms' charges, and gives any maximum of the density on a bond between two like atoms of a non-metal or metalloid to those atoms.", "Electrons between the atoms, as in an electride, count as an atom's unless the density has a maximum there.", "The values leave out spin–orbit coupling.", "The remaining notes are on the crystal's structure and ground state.", "A real form can lie above another if it is made at high pressure or temperature. DFT can also misrank two forms, as r²SCAN puts rutile above anatase, and hcp Co above bcc.", "r²SCAN puts grey tin, the reference for Sn, about 0.1 eV per atom too far below white tin, the metal (against the real difference in Mehl et al., arXiv:2010.07168). So a metal's formation energy can be about 0.1 eV too high for each Sn atom, as our fit to measured intermetallics also finds, with a wide scatter. That changes its energy above the hull only where elemental Sn is a competing phase."], "caution": "The crystal's structure or ground state is in some doubt; see the notes after the results.", "values": {"mean_charges_e": {"Sn": 0.0}, "mean_basin_volumes_Å3": {"Sn": 27.6}}, "structure": {"origin_choice": 2, "cell": {"a": 5.881, "c": 3.19}, "sites": [["Sn", "4a", 0, 0.75, 0.125]], "relaxed_in": "r²SCAN", "starting_structure": "a measured one from the Crystallography Open Database"}, "ground_state": {"method": "r²SCAN", "program": "our DFT code", "energy_above_hull_meV_per_atom": 126, "magnetic_order": "none"}, "notes_on_the_results": {"notes": ["The remaining notes are on the crystal's structure and ground state.", "Another structure of this formula, a measured one (COD 9008568) in space group Fd-3m, lies 126 meV per atom below the crystal."]}, "run_times": {"this_property": ["Our DFT code, r²SCAN single point with Bader charges (2 atoms, 3,993 k-points): 4 s on 4 vCPUs (AMD EPYC)."]}}